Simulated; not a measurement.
{"formula": "KI", "space_group": "Fm-3m", "property": "the elastic constants, and the bulk, shear and Young's moduli", "method": {"name": "small strains, starting from the crystal as relaxed in optB88-vdW", "program": "VASP 6.6.1", "run_in": "optB88-vdW", "as_run": ["VASP strained the relaxed crystal, in optB88-vdW."], "in_general": "The cell is strained slightly along each independent direction, its atoms are relaxed, and the elastic constants are read from the stresses, in the ground state's own method and magnetic order. The moduli are Hill's means for a dense polycrystal at 0 K. They say how a perfect crystal gives at first, and nothing of when it yields or breaks. Our DFT code, VASP or ABINIT gives the forces and stresses, and our own scripts fit the constants to them. Outside our DFT code they also relax the atoms, and they correct VASP's stress for its cutoff."}, "notes": ["VASP strained the relaxed crystal, in optB88-vdW."], "caution": "Some of these results are doubtful; see the notes after them.", "values": {"bulk_modulus_in_GPa": 14, "shear_modulus_in_GPa": 7, "Young's_modulus_in_GPa": 18}, "structure": {"cell": {"a": 7.017}, "sites": [["K", "4a", 0, 0, 0], ["I", "4b", 0.5, 0.5, 0.5]], "relaxed_in": "optB88-vdW", "starting_structure": "a measured one from the Crystallography Open Database"}, "notes_on_the_results": {"notes": ["Elastic constants in GPa (atoms relaxed under strains of about 1%): C₁₁ = 35.2, C₁₂ = 3.0, C₄₄ = 3.6.", "A polycrystal, by Hill's mean: bulk modulus 13.7 GPa, shear modulus 7.0 GPa, Young's modulus 17.8 GPa, Poisson's ratio 0.28. The crystal is so anisotropic that the mean is only a rough guide, since Reuss's and Voigt's bounds put the shear modulus between 5.3 and 8.6 GPa."]}, "run_times": {"this_calculation": ["The learned potential PET-OMat, finite-difference Hessian to precondition DFT's relaxation, 2 runs (2 atoms): 1 s each on 4 vCPUs (AMD EPYC).", "VASP, optB88-vdW relaxation in a fixed cell for the elastic constants, 2 runs (2 atoms, 6×6×6 k-mesh, 1 step): 92 to 95 s each on 16 vCPUs (Intel Xeon).", "Together these used 50 vCPU-minutes."]}}